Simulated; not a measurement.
{"material": "amorphous Si₂Tm₂O₇ on 4H-SiC", "family": "amorphous insulators on GaN and silicon carbide", "design": {"channel": "4H-SiC", "host": "Si", "guest": "Tm", "share": 0.5, "nitrogen": 0}, "what": "one cell of amorphous Si₂Tm₂O₇", "formula": "Tm20O70Si20", "method": "Quenched from the melt with the learned potential PET-MAD, which also gave the vibrations, and relaxed with its cell in r²SCAN (our DFT code). The gap with vibrations is from one snapshot, so its difference from the gap at rest is noisy. A gap is at Γ. It passes over one filled level for every 20 anions, and up to as many empty ones that are spread over fewer than ten atoms. The optical permittivity is from r²SCAN in VASP.", "check_against_measurements": {"summary": "Barriers for holes were compared with 18 photoemission values from three groups, mostly of simple oxides on GaN. A change of insulator within one group's values was 0.63 eV off, against 1.03 eV for predicting no change, but among the metal oxides alone it was hardly better than predicting no change. Barriers for electrons failed the same check (1.6 eV off, no better than no change), and oxynitrides, the interface's own dipole and the other properties are unchecked.", "properties": {"barrier for holes": {"bar": "missed, with an error in a change of 0.63 eV, where 0.5 was allowed and predicting no change gives 1.03", "least_change_taken_as_resolved": "0.65 eV"}}, "failed": {"barrier for electrons": "an error in a change of 1.63 eV, against a bar of 0.50 and 1.60 for predicting no change"}}, "known_limit": "Against 12 measured cases on GaN and SiC, ten of this method's conduction edges were within about 0.8 eV, as often high as low. MgO's was about 3 eV too low, and that of an oxide of Al and Ti 1.5 eV too high. So a change in the barrier for electrons between insulators was no better than predicting none. Where our DFT code holds a lanthanide's 4f shell in the core, it uses pslibrary's PAW files with an added f projector. That projector was set by agreement with VASP, so a repeat in VASP isn't wholly independent.", "caveats": ["The learned potential treated Tm as Lu. DFT has Tm with its 4f shell in the core, so the edges leave out any 4f levels.", "By our own rule, a cell is partly crystallised if its cations' strongest Bragg peak is over half a perfect crystal's. Glassy ones have 0.15 to 0.4 of it, and some lie between.", "The hybrid's gaps of these glasses can miss those of real films by about 2 eV either way. Silica's is 9.9 eV against a measured 8.9 (Afanas'ev and Stesmans, 2000), and MgO's barriers on GaN are 2.3 eV for holes and 0.1 for electrons, against a measured 1.2 and 2.8 (Supardan and colleagues, 2019)."], "quench_ps": 14.1, "partly_crystallised": false, "density_g_cm3": 5.302, "optical_permittivity_zz": 2.803, "gap_ev": {"r2scan": 4.564, "hse06": 5.644, "dielectric_dependent_pbe0": 7.43, "dielectric_dependent_pbe0_with_vibrations": 7.285}, "cations": {"Si": {"anions_around": 4.0, "median_bond_angstrom": 1.631}, "Tm": {"anions_around": 6.35, "median_bond_angstrom": 2.245}}, "largest_force_left_ev_angstrom": 0.044, "structure_from_learned_potential": {"lattice_angstrom": [[11.676, 0.0, 0.0], [0.0, 11.676, 0.0], [0.0, 0.0, 11.676]], "sites_fractional": [["Tm", 0.9773, 0.9395, 0.8445], ["O", 0.855, 0.8886, 0.2549], ["O", 0.6573, 0.3647, 0.4743], ["Tm", 0.7739, 0.6734, 0.7331], ["Si", 0.7514, 0.2753, 0.9566], ["Tm", 0.9312, 0.6943, 0.994], ["O", 0.2591, 0.8177, 0.9112], ["Si", 0.3607, 0.8584, 0.1773], ["Si", 0.5624, 0.4188, 0.0906], ["O", 0.3514, 0.933, 0.3026], ["Si", 0.1007, 0.1234, 0.1014], ["O", 0.4172, 0.9162, 0.0699], ["O", 0.5188, 0.4422, 0.6189], ["Si", 0.8476, 0.09, 0.0884], ["Si", 0.3525, 0.2332, 0.7603], ["Si", 0.64, 0.4784, 0.5521], ["O", 0.6886, 0.1757, 0.8834], ["O", 0.1928, 0.2287, 0.4228], ["Si", 0.9289, 0.4365, 0.8375], ["O", 0.3179, 0.2338, 0.6186], ["O", 0.0918, 0.9617, 0.368], ["O", 0.9785, 0.7885, 0.4761], ["O", 0.5258, 0.9679, 0.7915], ["Tm", 0.1775, 0.3299, 0.0024], ["O", 0.2957, 0.5641, 0.3423], ["O", 0.6498, 0.5836, 0.8582], ["Si", 0.0977, 0.8401, 0.4382], ["O", 0.0516, 0.8594, 0.0067], ["O", 0.6959, 0.7219, 0.3507], ["O", 0.7272, 0.0234, 0.4017], ["O", 0.4437, 0.6882, 0.7842], ["O", 0.6657, 0.1671, 0.5908], ["O", 0.5173, 0.805, 0.459], ["O", 0.6753, 0.7977, 0.8537], ["Tm", 0.4351, 0.8363, 0.9018], ["Tm", 0.2303, 0.3667, 0.2796], ["O", 0.318, 0.5245, 0.7517], ["O", 0.8325, 0.3344, 0.8511], ["O", 0.105, 0.1558, 0.97], ["O", 0.5338, 0.3185, 0.1873], ["Si", 0.212, 0.286, 0.544], ["O", 0.2035, 0.8536, 0.5322], ["O", 0.8656, 0.5368, 0.3509], ["O", 0.5493, 0.173, 0.3704], ["Tm", 0.0347, 0.8915, 0.1987], ["Tm", 0.3911, 0.5008, 0.4819], ["O", 0.1085, 0.9302, 0.7255], ["O", 0.4218, 0.7446, 0.2325], ["Tm", 0.1536, 0.6094, 0.2045], ["O", 0.8314, 0.9916, 0.9932], ["Si", 0.7428, 0.9677, 0.2736], ["O", 0.2589, 0.3079, 0.8305], ["O", 0.0642, 0.4572, 0.2772], ["Si", 0.4694, 0.2584, 0.2928], ["O", 0.9049, 0.7799, 0.8323], ["O", 0.0039, 0.4197, 0.4818], ["Tm", 0.4963, 0.4825, 0.8183], ["O", 0.4612, 0.0504, 0.5765], ["O", 0.7569, 0.083, 0.1921], ["O", 0.2361, 0.4229, 0.552], ["O", 0.0987, 0.279, 0.6296], ["O", 0.2318, 0.4511, 0.1228], ["O", 0.2295, 0.7999, 0.1375], ["Si", 0.2075, 0.8545, 0.6754], ["O", 0.6788, 0.3682, 0.0231], ["O", 0.3613, 0.6586, 0.5675], ["O", 0.9671, 0.4307, 0.6996], ["O", 0.1764, 0.0198, 0.1537], ["O", 0.4178, 0.3455, 0.3923], ["Si", 0.6526, 0.6929, 0.9451], ["Tm", 0.8776, 0.7108, 0.3452], ["Tm", 0.5989, 0.7082, 0.1876], ["Tm", 0.7548, 0.2162, 0.4218], ["O", 0.1223, 0.6518, 0.0116], ["O", 0.5875, 0.5331, 0.1606], ["Si", 0.4255, 0.0069, 0.7033], ["Tm", 0.5432, 0.9827, 0.4096], ["O", 0.0552, 0.4122, 0.8932], ["Si", 0.9465, 0.4278, 0.3502], ["O", 0.1385, 0.2382, 0.1707], ["Si", 0.337, 0.656, 0.7047], ["O", 0.7087, 0.7474, 0.5801], ["O", 0.7383, 0.5152, 0.6378], ["O", 0.8336, 0.0243, 0.7585], ["Si", 0.6286, 0.72, 0.473], ["Tm", 0.7811, 0.1876, 0.716], ["O", 0.9749, 0.0722, 0.1442], ["Si", 0.1718, 0.7817, 0.0058], ["O", 0.5338, 0.7224, 0.009], ["O", 0.8793, 0.2493, 0.5753], ["O", 0.7488, 0.6958, 0.047], ["O", 0.4714, 0.4295, 0.9868], ["O", 0.3523, 0.2014, 0.2473], ["O", 0.1588, 0.7534, 0.3452], ["O", 0.8819, 0.3074, 0.3309], ["Tm", 0.2332, 0.0775, 0.3143], ["O", 0.3509, 0.0978, 0.782], ["O", 0.4772, 0.2883, 0.7598], ["O", 0.9859, 0.709, 0.1894], ["Tm", 0.337, 0.7461, 0.4034], ["Tm", 0.5149, 0.2518, 0.5607], ["Si", 0.9766, 0.3424, 0.5883], ["O", 0.8468, 0.2191, 0.0395], ["O", 0.5806, 0.5844, 0.4749], ["O", 0.2111, 0.7185, 0.7126], ["Tm", 0.698, 0.9798, 0.8645], ["O", 0.8859, 0.5601, 0.8694], ["O", 0.3404, 0.8955, 0.6984], ["O", 0.6188, 0.9109, 0.2485], ["Tm", 0.1656, 0.4365, 0.7364]]}, "structure_after_r2scan": {"lattice_angstrom": [[12.051, -0.376, -0.178], [-0.376, 11.613, -0.529], [-0.178, -0.529, 11.363]], "sites_fractional": [["Tm", 0.9851, 0.9619, 0.8481], ["O", 0.8546, 0.894, 0.2529], ["O", 0.6621, 0.362, 0.4652], ["Tm", 0.7645, 0.6795, 0.7455], ["Si", 0.7568, 0.2759, 0.9528], ["Tm", 0.9275, 0.7135, 0.9922], ["O", 0.2703, 0.8297, 0.9222], ["Si", 0.3577, 0.8529, 0.1951], ["Si", 0.5688, 0.4074, 0.0942], ["O", 0.3644, 0.9316, 0.3261], ["Si", 0.0916, 0.1276, 0.0969], ["O", 0.4221, 0.9181, 0.1001], ["O", 0.5561, 0.4433, 0.6377], ["Si", 0.8458, 0.1001, 0.0923], ["Si", 0.3216, 0.2234, 0.7344], ["Si", 0.6546, 0.4819, 0.5471], ["O", 0.6987, 0.1718, 0.8639], ["O", 0.1705, 0.2255, 0.3935], ["Si", 0.9317, 0.445, 0.8365], ["O", 0.2648, 0.1883, 0.5989], ["O", 0.1224, 0.9421, 0.3707], ["O", 0.9879, 0.7808, 0.4547], ["O", 0.5241, 0.9778, 0.8068], ["Tm", 0.1703, 0.3323, 0.988], ["O", 0.3205, 0.5414, 0.3697], ["O", 0.6476, 0.5886, 0.8657], ["Si", 0.1132, 0.8193, 0.4327], ["O", 0.0582, 0.8715, 0.0067], ["O", 0.7039, 0.7207, 0.3728], ["O", 0.7342, 0.0296, 0.4045], ["O", 0.4381, 0.683, 0.8204], ["O", 0.6625, 0.1565, 0.5789], ["O", 0.5234, 0.7947, 0.448], ["O", 0.6576, 0.8064, 0.8786], ["Tm", 0.45, 0.8461, 0.927], ["Tm", 0.2319, 0.381, 0.2761], ["O", 0.3292, 0.5141, 0.731], ["O", 0.8388, 0.3376, 0.8522], ["O", 0.0806, 0.1258, 0.9557], ["O", 0.5415, 0.3113, 0.1924], ["Si", 0.1854, 0.2695, 0.5289], ["O", 0.2059, 0.8283, 0.5435], ["O", 0.8723, 0.5328, 0.3113], ["O", 0.5367, 0.1575, 0.3592], ["Tm", 0.0284, 0.9096, 0.2043], ["Tm", 0.3982, 0.4869, 0.521], ["O", 0.1137, 0.9054, 0.742], ["O", 0.3993, 0.7301, 0.2324], ["Tm", 0.1419, 0.6159, 0.181], ["O", 0.8276, 0.0007, 0.9855], ["Si", 0.7452, 0.9652, 0.2728], ["O", 0.2362, 0.3047, 0.8078], ["O", 0.0701, 0.4615, 0.2681], ["Si", 0.4691, 0.2551, 0.2931], ["O", 0.8859, 0.8009, 0.8381], ["O", 0.9964, 0.4419, 0.4737], ["Tm", 0.4931, 0.4824, 0.8262], ["O", 0.4588, 0.0442, 0.5878], ["O", 0.7591, 0.0844, 0.1982], ["O", 0.2344, 0.4022, 0.55], ["O", 0.0725, 0.2838, 0.6066], ["O", 0.2311, 0.463, 0.1135], ["O", 0.2235, 0.8155, 0.1466], ["Si", 0.2118, 0.8368, 0.6902], ["O", 0.6811, 0.3631, 0.0235], ["O", 0.3854, 0.6655, 0.587], ["O", 0.9654, 0.4408, 0.6959], ["O", 0.1653, 0.039, 0.1621], ["O", 0.4365, 0.336, 0.4132], ["Si", 0.6523, 0.7013, 0.9657], ["Tm", 0.8716, 0.7091, 0.323], ["Tm", 0.5767, 0.7045, 0.2162], ["Tm", 0.7524, 0.2209, 0.3922], ["O", 0.1179, 0.6649, 0.9955], ["O", 0.5933, 0.5294, 0.1683], ["Si", 0.4244, 0.0061, 0.7166], ["Tm", 0.553, 0.983, 0.4233], ["O", 0.054, 0.4216, 0.8905], ["Si", 0.9514, 0.4317, 0.3307], ["O", 0.1331, 0.2569, 0.145], ["Si", 0.3446, 0.655, 0.7192], ["O", 0.6845, 0.7686, 0.6136], ["O", 0.765, 0.5369, 0.6135], ["O", 0.8508, 0.029, 0.743], ["Si", 0.6281, 0.721, 0.4884], ["Tm", 0.7927, 0.1823, 0.6974], ["O", 0.9699, 0.0854, 0.1506], ["Si", 0.1732, 0.7975, 0.0046], ["O", 0.5387, 0.7218, 0.0336], ["O", 0.8626, 0.2653, 0.5519], ["O", 0.7574, 0.7065, 0.0581], ["O", 0.4778, 0.4082, 0.9865], ["O", 0.3459, 0.2126, 0.2406], ["O", 0.173, 0.723, 0.3467], ["O", 0.8871, 0.305, 0.3117], ["Tm", 0.2539, 0.0743, 0.3214], ["O", 0.3472, 0.1027, 0.7845], ["O", 0.4356, 0.2987, 0.7216], ["O", 0.9907, 0.7227, 0.1808], ["Tm", 0.3421, 0.7254, 0.4174], ["Tm", 0.5261, 0.25, 0.56], ["Si", 0.9639, 0.3582, 0.5703], ["O", 0.8426, 0.2274, 0.0462], ["O", 0.5825, 0.5806, 0.4838], ["O", 0.217, 0.6983, 0.7203], ["Tm", 0.7094, 0.9738, 0.8383], ["O", 0.8855, 0.5666, 0.8704], ["O", 0.3425, 0.8866, 0.7125], ["O", 0.6249, 0.8979, 0.2495], ["Tm", 0.1622, 0.4462, 0.7267]]}, "run_times": ["r²SCAN and HSE06 on the channel's crystal in our DFT code (8 atoms): 8 s on 16 vCPUs (Intel Xeon).", "melt, quench and vibrations of the glass with PET-MAD, 6 runs (110 atoms): 1,064 to 2,421 s each on 4 vCPUs (AMD EPYC, Intel Xeon).", "r²SCAN relaxation of the glass in our DFT code, 6 runs (110 atoms): 230 to 1,278 s each on 16 vCPUs (AMD EPYC, Intel Xeon).", "levels of the glass in our DFT code, once with HSE06 and twice with dielectric-dependent PBE0, 6 runs (110 atoms): 222 to 451 s each on 16 vCPUs (AMD EPYC, Intel Xeon).", "melt and quench of the insulator on the channel with PET-MAD, 10 runs (279 atoms): 735 to 2,079 s each on 16 vCPUs (AMD EPYC, Intel Xeon).", "r²SCAN relaxation of the stack in our DFT code, 10 runs (375 atoms): 223 to 399 s each on 16 vCPUs (AMD EPYC, Intel Xeon)."]}